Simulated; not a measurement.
{"fragment": "Ru(PF3)3", "formula": "RuP3F9", "face": "Ru(0001)", "about": "Part of a network of reactions for the thermal atomic layer deposition of Ru on itself. The slab was cut from the crystal at rev-vdW-DF2's lattice (a = 2.711, c = 4.276 Å), and is 6.4 Å thick, with its lowest 50% of atoms held. In rev-vdW-DF2's tests of this slab with Cl, CO and an adatom, a finer k-mesh than the energies' moved an energy of adsorption by up to 0.01 eV (0.5%), a wider cell (where the site was the same) by 0.01 eV (0.6%), and more held layers by 0.07 eV (3.3%), where the percentages are of those energies' mean size.", "method": "Plane-wave PAW DFT. rev-vdW-DF2 made the structures and vibrations, from starts that learned potentials proposed, and r²SCAN+rVV10, optB88-vdW and RPBE are single points on those structures. optB88-vdW is close kin to rev-vdW-DF2, so their agreement shows little, and RPBE has no dispersion, so it binds large fragments too weakly. A star marks what is adsorbed. Each fragment is alone in its cell on a clean face, where a film that grows is crowded and rough. Energies are electronic, with no zero-point energy unless they say so. The slab is Ru100, with its lowest 50 atoms held, in a cell of 1.59 nm² by 25 Å, with a dipole correction. Its k-mesh is 2×2 shifted for structures and 3×3 shifted for energies, which are extrapolated from a Gaussian smearing of 0.2 eV. Each energy had a search for lower electronic states. rev-vdW-DF2's also tested for a magnet, and the other methods have spin only where it found one. Free molecules and solids were relaxed in rev-vdW-DF2 too, in cells and meshes of their own, and each method has one cutoff for them and the slab. Atoms count as bonded within 1.22 times the sum of their covalent radii plus 0.1 Å, and hollows of different stacking aren't told apart. Wavenumbers are with the slab held still, so by the reduced mass the stretch of a bond to one of its atoms is too low, by up to about half where that atom is much the lighter.", "search": "The learned potential PET-MAD relaxed 112 starts, which were made by docking it at random sites. It then tried 96 changes to the lowest. Another learned potential relaxed 144 more starts. DFT relaxed 4 of the proposed structures.", "known_errors": ["Against 9 binding energies of H, O and small molecules on Ru, Rh and Ir, derived from measurements, the mean absolute error was 0.33 eV (29% of the mean size) in rev-vdW-DF2, 0.49 (43%) in r²SCAN+rVV10, 0.33 (29%) in optB88-vdW and 0.29 (25%) in RPBE. In rev-vdW-DF2, all of them were too strong. RPBE's error is mostly that of NH₃ and two alkanes, which it binds too weakly or not at all. In rev-vdW-DF2, 7 differences between them of over 0.2 eV (0.61 on average) were 25% off, and 100% had the right sign. So rev-vdW-DF2 missed our pass mark (0.2 eV and 25%, with differences under 50% off and 85% right in sign). Trends between faces are barely tested. No measured case had a halogen, a precursor or a large ligand, or was on Mo or a compound.", "In all 26 whole reactions that were checked against tabulated enthalpies (of metal halides, carbonyls and RuO₄), all four methods put the way from the gaseous precursor to the film too far uphill, by a mean 1.6 to 1.9 eV a molecule (47% to 57% of the mean size). Their spread doesn't show this error, and how it's shared among the steps is unknown.", "A random 75 early fragments were searched again, about three times as hard and from another seed. In rev-vdW-DF2 that found a state over 0.1 eV lower (3% of a mean formation energy) in 6 of them, by at most 0.8 eV. The larger ones among them had had about 50 to 65 starts on PET-MAD, where later ones have 112."], "first_starts_that_became_something_else_on_PET-MAD": {"Ru(PF2)(PF3)2* + F*": 24, "Ru(PF2)2F(PF3)* + F*": 11, "Ru(PF2)2F2(PF3)*": 9, "Ru(PF2)F(PF3)2*": 6, "others": 20}, "formation_energy_eV": {"reaction": "Ru(solid) + 9 HF(g) + 3 PH3(g) → Ru(PF3)3* + 9 H2(g)", "rev-vdW-DF2": -7.51, "r²SCAN+rVV10": -8.64, "optB88-vdW": -8.04, "RPBE": -4.8, "range": "3.84 eV, 53% of their mean size (1.13 eV without RPBE)", "signs": "agree"}, "in_rev-vdW-DF2": {"bonded": "Ru to 3 Ru", "bonds_to_the_slab_Å": {"Ru1–Ru(s)": [2.67, 2.68, 2.68]}, "own_bonds_Å": {"Ru1–P3": 2.2, "F2–P3": 1.58, "P3–F4": 1.58, "P3–F5": 1.58, "Ru1–P7": 2.2, "F6–P7": 1.58, "P7–F8": 1.58, "P7–F9": 1.58, "Ru1–P11": 2.2, "F10–P11": 1.58, "P11–F12": 1.58, "P11–F13": 1.58}, "bader_charge_e": -0.26, "bader_charges_e": {"Ru1": -0.09, "F2": -0.79, "P3": 2.35, "F4": -0.81, "F5": -0.81, "F6": -0.81, "P7": 2.35, "F8": -0.79, "F9": -0.81, "F10": -0.81, "P11": 2.35, "F12": -0.79, "F13": -0.81}, "work_function_eV": {"clean": 5.29, "with_it": 5.57}, "d_band_centre_of_the_bonded_atoms_when_clean_eV": -1.46, "largest_move_of_a_slab_atom_Å": 0.05, "wavenumbers_cm-1": "19 23 24 35 37 38 52 53 63 64 69 125 177 185 185 193 193 206 283 283 302 332 333 354 356 367 367 488 488 499 779 780 796 800 800 802 807 808 855", "poses_and_their_eV_above_it_on_the_structures_mesh": [["Ru to 3 Ru", 0.0], ["Ru to 3 Ru", 0.04]], "structure_Å": "Ru1 0.00 0.00 2.14; F2 -1.55 -0.88 4.87; P3 -1.63 -0.93 3.29; F4 -1.93 -2.49 3.18; F5 -3.13 -0.42 3.17; F6 1.21 2.91 3.18; P7 0.01 1.88 3.29; F8 0.01 1.78 4.87; F9 -1.18 2.92 3.18; F10 1.92 -2.50 3.18; P11 1.62 -0.94 3.30; F12 1.53 -0.90 4.87; F13 3.12 -0.43 3.19; Ru(s) 1.40 -0.80 0.01; Ru(s) 0.01 1.61 0.01; Ru(s) -1.39 -0.80 0.01"}, "doubts": ["Some of these results are doubtful; see the notes after them."], "notes_on_the_results": {"doubts": ["In DFT 1 of its 4 starts didn't stay whole, and the lowest of those became Ru(PF2)(PF3)2* + F*, so this minimum may be a high and short-lived one, whose energy is no guide to how strongly the face binds it."]}, "run_times": ["a search for a fragment's poses with the learned potential PET-MAD (113 atoms): 1,079 s on 16 vCPUs (AMD EPYC).", "relaxations with a learned potential, and not DFT (113 atoms): 36 s on one shared H100.", "rev-vdW-DF2 relaxation of a slab, 5 runs (100 to 113 atoms): 82 to 733 s each on 16 vCPUs (AMD EPYC).", "rev-vdW-DF2 single point on a slab, with a search for lower electronic states, 3 runs (100 to 113 atoms): 47 to 1,384 s each on 16 vCPUs (AMD EPYC).", "r²SCAN+rVV10 single point on a slab, with a search for lower electronic states, 2 runs (100 to 113 atoms): 266 to 377 s each on 16 vCPUs (AMD EPYC).", "optB88-vdW single point on a slab, with a search for lower electronic states, 2 runs (100 to 113 atoms): 78 to 107 s each on 16 vCPUs (AMD EPYC).", "RPBE single point on a slab, with a search for lower electronic states, 2 runs (100 to 113 atoms): 54 to 145 s each on 16 vCPUs (AMD EPYC).", "rev-vdW-DF2 force constants of an adsorbate by finite differences in the DFT code, 3 runs (113 atoms): 955 to 1,272 s each on 16 vCPUs (AMD EPYC)."]}